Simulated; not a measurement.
{"formula": "SrCa7Mn6Ti2O20", "space_group": "P1", "property": "relaxed structure and formation energy", "method": {"name": "r²SCAN+U (U = 1.7 eV on Mn and 1.4 eV on Ti)", "program": "dft", "known_error": "On oxides and halides with a U in our tests, it missed measured formation enthalpies by 0.03 eV per atom and volumes by 1% on average. Its competing phases and elements may have used any of our builds. Put on one zero, their energies agreed within 0.13 meV per atom in nine of ten, but about one magnetic run in fifty ended in another state."}, "notes": ["The hull is built from a list of measured and predicted phases of these elements, in the same method. Most of those were relaxed by a learned potential and then loosely by DFT, which in a few left the potential's cell as it was.", "The energies of the metals with a U, and of O₂, F₂ and Cl₂, each have a shift that is fitted to measured formation enthalpies.", "The states at the Fermi level are averaged over about 0.1 eV.", "A label such as Ca1 counts that element's sites, in the structure's order.", "The formation energy is relative to fcc Sr (ferromagnetic in r²SCAN, unlike the real metal; the moments lower that metal by about 8 meV per Sr atom), fcc Ca, Mn's fitted energy, Ti's fitted energy and O₂'s fitted energy.", "r²SCAN+U can choose the wrong magnetic order, or give one to a crystal that really has none."], "caution": "Some of these results are doubtful; see the notes after them.", "structure": {"cell": {"a": 7.671, "b": 7.75, "c": 7.851, "alpha": 90.64, "beta": 90.05, "gamma": 90.51}, "sites": [["Sr", "1a", 0.0034, 0.0026, -0.007], ["Ca", "1a", 0.4851, 0.4911, 0.0113], ["Ca", "1a", 0.5117, 0.5008, 0.5826], ["Ca", "1a", 0.5114, 0.0191, 0.5803], ["Ca", "1a", 0.5239, -0.0012, 0.0286], ["Ca", "1a", 0.9453, -0.0235, 0.5276], ["Ca", "1a", 0.9531, 0.4857, 0.5819], ["Ca", "1a", 0.9433, 0.4885, 0.0206], ["Mn", "1a", 0.2396, 0.7428, 0.7595], ["Mn", "1a", 0.2439, 0.2457, 0.7565], ["Mn", "1a", 0.7186, 0.7429, 0.2863], ["Mn", "1a", 0.7389, 0.2448, 0.7995], ["Mn", "1a", 0.7406, 0.7478, 0.7832], ["Mn", "1a", 0.7336, 0.2467, 0.2948], ["Ti", "1a", 0.2207, 0.2591, 0.2956], ["Ti", "1a", 0.2261, 0.6963, 0.2711], ["O", "1a", 0.002, 0.2218, 0.3599], ["O", "1a", 0.0107, 0.7799, 0.221], ["O", "1a", 0.2023, 0.991, 0.7149], ["O", "1a", 0.2133, 0.4711, 0.1803], ["O", "1a", 0.2383, 0.6762, 0.4968], ["O", "1a", 0.2763, 0.1071, 0.1341], ["O", "1a", 0.2813, 0.4964, 0.7918], ["O", "1a", 0.346, 0.2603, 0.489], ["O", "1a", 0.4333, 0.7526, 0.1761], ["O", "1a", 0.4904, 0.214, 0.8217], ["O", "1a", 0.4907, 0.7858, 0.7913], ["O", "1a", 0.683, 0.003, 0.3245], ["O", "1a", 0.7155, 0.2854, 0.5402], ["O", "1a", 0.7105, 0.5068, 0.8264], ["O", "1a", 0.7091, 0.4884, 0.2317], ["O", "1a", 0.7596, 0.7068, 0.5327], ["O", "1a", 0.7684, 0.9898, 0.7628], ["O", "1a", 0.7601, 0.2053, 0.0555], ["O", "1a", 0.9912, 0.7123, 0.8239], ["O", "1a", 0.9918, 0.2822, 0.7956]], "relaxed_in": "r²SCAN+U (U = 1.7 eV on Mn and 1.4 eV on Ti)", "before_relaxation": {"source": "a calculated one from the Materials Project", "space_group": "P1", "cell": {"a": 7.769, "b": 7.897, "c": 7.963, "alpha": 90.68, "beta": 90.1, "gamma": 90.48}, "sites": [["Sr", "1a", 0, 0, 0], ["Ca", "1a", 0.4878, 0.5055, 0.0068], ["Ca", "1a", 0.5077, 0.4937, 0.5851], ["Ca", "1a", 0.513, 0.0213, 0.5774], ["Ca", "1a", 0.5199, 0.0023, 0.03], ["Ca", "1a", 0.9454, 0.0084, 0.5442], ["Ca", "1a", 0.9464, 0.4895, 0.5797], ["Ca", "1a", 0.9533, 0.4913, 0.0143], ["Mn", "1a", 0.2376, 0.7411, 0.7571], ["Mn", "1a", 0.2441, 0.2436, 0.7565], ["Mn", "1a", 0.7168, 0.7453, 0.2906], ["Mn", "1a", 0.737, 0.2458, 0.8002], ["Mn", "1a", 0.7374, 0.7477, 0.7844], ["Mn", "1a", 0.739, 0.2511, 0.2907], ["Ti", "1a", 0.2242, 0.262, 0.292], ["Ti", "1a", 0.2311, 0.6904, 0.2756], ["O", "1a", 0.006, 0.2339, 0.3605], ["O", "1a", 0.0195, 0.7701, 0.2138], ["O", "1a", 0.2076, 0.9923, 0.7071], ["O", "1a", 0.2268, 0.4709, 0.177], ["O", "1a", 0.2363, 0.6619, 0.4986], ["O", "1a", 0.2706, 0.1072, 0.1323], ["O", "1a", 0.2768, 0.4908, 0.7954], ["O", "1a", 0.3531, 0.2555, 0.4819], ["O", "1a", 0.441, 0.7579, 0.1937], ["O", "1a", 0.488, 0.214, 0.8226], ["O", "1a", 0.4892, 0.7775, 0.8186], ["O", "1a", 0.6949, 0.0023, 0.3194], ["O", "1a", 0.7155, 0.2808, 0.5414], ["O", "1a", 0.7147, 0.5068, 0.8233], ["O", "1a", 0.7197, 0.4968, 0.2265], ["O", "1a", 0.7433, 0.7054, 0.5345], ["O", "1a", 0.7607, 0.9884, 0.7676], ["O", "1a", 0.7642, 0.2098, 0.0509], ["O", "1a", 0.9869, 0.7172, 0.825], ["O", "1a", 0.9915, 0.2749, 0.7826]]}}, "values": {"formation_energy_eV_per_atom": -2.772, "energy_above_hull_meV_per_atom": 99, "band_gap_eV": 0.0, "states_at_fermi_level_per_eV_per_atom": 0.04, "unenhanced_sommerfeld_coefficient_mJ_per_K2_per_mol_of_atoms": 0.1, "density_g_per_cm3": 3.96, "volume_Å3_per_atom": 12.96, "magnetic_order": "ferrimagnetic", "kind_of_order_is_decided_in_this_method": false, "net_moment_μB_per_formula_unit": 16.0, "dimensions_of_bonding": 3, "is_polar": true, "nearest_neighbours_Å": {"Ti–O": 1.77, "Mn–O": 1.89, "Ca–O": 2.24, "Sr–O": 2.49}, "neighbours": {"Sr": "7 O at 2.49 to 2.68 Å [1 more O at 3.33 Å]", "Ca1, Ca4 and Ca7": "7 O at 2.24 to 2.88 Å [more O from 3.09 Å]", "Ca2": "9 O at 2.32 to 3.15 Å and 4 Mn (1 at 3.02, 1 at 3.13 and 2 at 3.16 Å)", "Ca3": "8 O (7 at 2.38 to 2.60 and 1 at 3.11 Å) and 2 Mn at 2.99 and 3.04 Å [1 more O at 3.43 Å]", "Ca5": "10 O at 2.29 to 3.26 Å and 3 Mn (1 at 3.11, 1 at 3.12 and 1 at 3.24 Å) [1 more O at 3.78 Å]", "Ca6": "8 O at 2.31 to 3.01 Å and 2 Mn at 3.02 and 3.05 Å [1 more O at 3.32 Å]", "Mn1 and Mn6": "5 O at 1.91 to 2.13 Å [distorted MnO₅ square pyramid]", "Mn2": "5 O (3 at 1.98, 1 at 2.02 and 1 at 2.25 Å)", "Mn3": "5 O (3 at 1.98 to 2.06 and 2 at 2.32 to 2.35 Å)", "Mn4": "6 O at 1.93 to 2.07 Å [MnO₆ octahedron, angles 86 to 94°]", "Mn5": "5 O at 1.89 to 1.99 Å [MnO₅ square pyramid]", "Ti1 and Ti2": "4 O at 1.77 to 1.89 Å [TiO₄, with angles of 96 to 128°]", "O1": "1 Ti at 1.77 Å, 1 Mn at 2.13 Å and 2 Ca at 2.36 and 2.70 Å", "O2": "1 Ti at 1.82 Å, 1 Mn at 2.32 Å, 1 Sr at 2.50 Å and 2 Ca at 2.78 and 2.88 Å", "O3, O18, O19 and O20": "2 Mn at 1.91 to 2.04 Å (151 to 162° apart), 2 Ca at 2.34 to 2.61 Å and 1 Sr at 2.50 to 2.68 Å", "O4": "2 Ti at 1.88 and 1.89 Å (129° apart) and 2 Ca at 2.43 and 2.48 Å", "O5": "1 Ti at 1.78 Å, 1 Mn at 2.12 Å (Ti–O–Mn 161°) and 3 Ca (1 at 2.60, 1 at 2.72 and 1 at 3.26 Å)", "O6": "1 Ti at 1.78 Å, 1 Ca at 2.24 Å and 1 Sr at 2.49 Å", "O7 and O15": "2 Mn at 1.95 to 2.01 Å (152 to 156° apart) and 3 Ca (2 at 2.33 to 2.45 and 1 at 3.01 to 3.15 Å)", "O8 and O9": "1 Ti at 1.80 to 1.81 Å, 1 Mn at 2.25 to 2.35 Å and 2 Ca at 2.34 to 2.43 Å", "O10, O12 and O13": "2 Mn at 1.93 to 2.07 Å (155 to 160° apart) and 3 Ca at 2.32 to 2.62 Å", "O11": "2 Mn at 1.94 and 1.97 Å (159° apart) and 4 Ca at 2.47 to 2.88 Å", "O14": "2 Mn at 1.91 and 2.05 Å (159° apart) and 4 Ca at 2.26 to 2.68 Å", "O16": "2 Mn at 1.98 and 1.99 Å (158° apart) and 4 Ca (3 at 2.31 to 2.52 and 1 at 3.11 Å)", "O17": "2 Mn at 1.89 and 2.01 Å (162° apart), 3 Ca (1 at 2.29, 1 at 2.45 and 1 at 2.81 Å) and 1 Sr at 2.55 Å"}, "shortest_distances_of_other_pairs_Å": {"Ca–Mn": 2.98, "Sr–Mn": 3.17, "Ca–Ti": 3.26, "Ca–Ca": 3.37, "Ti–Ti": 3.4, "Sr–Ti": 3.49, "Mn–Ti": 3.63, "Sr–Ca": 3.68, "Mn–Mn": 3.81}, "lowest_mixture_of_other_formulas": [{"formula": "CaMn2O4", "space_group": "Pbcm", "share_of_atoms": 0.389, "formation_energy_eV_per_atom": -2.469}, {"formula": "CaO", "space_group": "Fm-3m", "share_of_atoms": 0.222, "formation_energy_eV_per_atom": -3.293, "structure_is_from": "the Materials Project"}, {"formula": "CaTiO3", "space_group": "Pnma", "share_of_atoms": 0.139, "formation_energy_eV_per_atom": -3.455, "structure_is_from": "the Materials Project"}, {"formula": "SrTiO3", "space_group": "I4/mcm", "share_of_atoms": 0.139, "formation_energy_eV_per_atom": -3.459, "structure_is_from": "the Materials Project"}, {"formula": "MnO", "space_group": "Fm-3m", "share_of_atoms": 0.111, "formation_energy_eV_per_atom": -1.97, "structure_is_from": "the Materials Project"}], "energy_above_that_mixture_meV_per_atom": 99}, "notes_on_the_results": {"notes": ["DFT reaches this structure both by itself and after a learned potential has taken the relaxation's first steps. No distortion of lower symmetry was looked for, except any that an order of spins or orbitals brings, so the crystal may be unstable against one.", "Through its 7 O, Sr shares faces with 1 Ca and 1 Mn, edges with 3 Ca and 3 Mn, and corners with 6 Ca, 2 Mn and 2 Ti. Through its 7 to 10 O, each Ca shares faces with 0 to 1 Sr, 1 to 4 Ca and 0 to 5 Mn, edges with 0 to 2 Sr, 0 to 2 Ca, 1 to 5 Mn and 0 to 1 Ti, and corners with 0 to 2 Sr, 4 to 9 Ca, 0 to 2 Mn and 1 to 2 Ti. Through its 5 to 6 O, each Mn shares faces with 0 to 1 Sr and 1 to 6 Ca, edges with 0 to 1 Sr and 1 to 5 Ca, and corners with 0 to 1 Sr, 0 to 2 Ca, 3 to 6 Mn (Mn–O–Mn 151 to 162°) and 0 to 2 Ti. Through its 4 O, Ti1 shares corners with 1 Sr, 7 Ca, 2 Mn and 1 Ti (Ti–O–Ti 129°). Through its 4 O, Ti2 shares edges with 3 Ca, and corners with 1 Sr, 3 Ca, 3 Mn and 1 Ti (Ti–O–Ti 129°).", "No other structure of this formula was found to lie lower.", "Occupations of the d shells' natural orbitals, out of 1 for each spin, with U = 1.7 eV on Mn and 1.4 eV on Ti: Mn1, majority 1.00 × 2, 0.99, 0.96, 0.65 and minority 0.20, 0.10, 0.08, 0.07, 0.06; Mn2, majority 1.00 × 2, 0.99, 0.97, 0.73 and minority 0.18, 0.09, 0.08, 0.06 × 2; Mn3, majority 1.00, 0.99 × 2, 0.98, 0.93 and minority 0.14, 0.07, 0.06, 0.05 × 2; Mn4, majority 1.00 × 2, 0.99, 0.91, 0.60 and minority 0.21, 0.16, 0.09, 0.08, 0.07. Other sites are left out.", "The electrons with a U may settle in several states, and this is the lowest that a search found in this cell.", "The crystal comes out as a metal with its U, which suits insulators: a U favours moments, and an order of charges or orbitals that would open a gap can be missed."]}, "run_times": {"relaxation_and_ground_state": ["The learned potential PET-OMat, first guess at the structure, which DFT may not use (36 atoms): 14 s on 4 vCPUs (AMD EPYC).", "r²SCAN+U single point, 63 runs (spin-polarised): from 17 s (36 atoms, 16 k-points, light settings) to 5.8 min (72 atoms, 100 k-points) on 16 vCPUs, summing to 1.9 h.", "r²SCAN+U search for the lowest filling of the orbitals, 2 runs (36 atoms, 8 k-points, spin-polarised, light settings): 31 to 83 s each on 16 vCPUs (AMD EPYC).", "r²SCAN+U search for the lowest filling of the orbitals (36 atoms, 8 k-points, spin-polarised, light settings): 41 s on 4 vCPUs (AMD EPYC).", "r²SCAN+U relaxation, 6 runs (spin-polarised): from 2.0 min (36 atoms, 36 k-points, 7 steps) to 14 min (72 atoms, 50 k-points, 16 steps) on 16 vCPUs, summing to 42 min.", "r²SCAN+U single point with band energies, 2 runs (36 atoms, 200 k-points, spin-polarised): 4.3 min (bands at 21 k-points) and 6.3 min (bands at 220 k-points) on 16 vCPUs (AMD EPYC).", "Together these used 46 vCPU-hours."]}}